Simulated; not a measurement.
{"formula": "Pt2RhIn", "space_group": "I-4m2", "property": "magnetic ground state among collinear orders", "method": {"name": "r²SCAN", "program": "dft", "known_error": "On metals with no moment on V to Ni or in an f shell in our tests, it told rightly whether a magnet has a net moment or is an antiferromagnet in 4 of 7, gave moments to 7 of 18 that have no magnetic order, and made weak magnets' moments several times too large. Its competing phases and elements may have used any of our builds. Put on one zero, their energies agreed within 0.13 meV per atom in nine of ten, but about one magnetic run in fifty ended in another state."}, "notes": ["The moments are spins alone, and a site's is that within a sphere whose radius is about 0.4 of its atom's shortest bond.", "A label such as Pt1 counts that element's sites, in the structure's order.", "The values with spin–orbit coupling rest on a further run, with no atom moved and the spins started along c. All the others leave it out."], "caution": "Some of these results are doubtful; see the notes after them.", "structure": {"cell": {"a": 4.071, "c": 7.687}, "sites": [["Pt", "2a", 0, 0, 0], ["Pt", "2c", 0, 0.5, 0.25], ["Rh", "2b", 0, 0, 0.5], ["In", "2d", 0, 0.5, 0.75]], "relaxed_in": "r²SCAN", "starting_structure": "a calculated one from the Alexandria database"}, "values": {"magnetic_order": "ferromagnetic", "kind_of_order_is_decided_in_this_method": true, "net_moment_μB_per_formula_unit": 0.96, "magnetisation_T": 0.18, "site_moments_μB": {"Pt1": 0.18, "Pt2": 0.3, "Rh": 0.52}, "spin_polarisation_at_fermi_level_percent": -39, "with_spin_orbit": {"sizes_of_spin_moments_μB": {"Pt": 0.0, "Rh": 0.0}, "net_spin_moment_μB_per_formula_unit": 0.0}, "without_it_on_the_same_k_points": {"sizes_of_spin_moments_μB": {"Pt": {"from": 0.18, "to": 0.29}, "Rh": 0.51}, "net_spin_moment_μB_per_formula_unit": 0.93}, "list_of_orders": [{"order": "parallel spins", "energy_meV_per_magnetic_atom": 0}, {"order": "no moments", "energy_meV_per_magnetic_atom": 4.4}]}, "ground_state": {"method": "r²SCAN", "program": "dft", "energy_above_hull_meV_per_atom": 78}, "notes_on_the_results": {"notes": ["By their coarse meshes of k-points, the list's energies can be several meV off.", "The polarisation is averaged over about 0.1 eV, and is negative since it favours the minority spin.", "DFT often gives a metal weak moments that the real one lacks, so this one's may not be real.", "This is the lowest state found from ten collinear starts. The list's distances and energies, per magnetic atom, are from rougher runs with fewer k-points, on the structure relaxed from parallel spins. With the two compared states relaxed and with the full k-points, the best other state lies 5.6 meV per magnetic atom higher. The atoms that count as magnetic here are half of the Pt and all of the Rh.", "Its states at the Fermi level have no value with spin–orbit coupling, since the ground state and the further runs with it and without it don't all have the same net moment, which may or may not be the coupling's doing.", "The moments vanish in a run with spin–orbit coupling, so the magnetic order that is given may exist only without it."]}}